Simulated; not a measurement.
{"formula": "Ag3VO4", "space_group": "Pmn2_1", "property": "spin–orbit splittings at the band edges", "method": {"name": "r²SCAN with spin–orbit coupling", "program": "dft", "known_error": "In our tests on 11 semiconductors with no atom heavier than tellurium, r²SCAN's split-off energies were typically 5% under the measured ones (in Carrier and Wei, arXiv:cond-mat/0403409), while its gaps are usually too narrow, and its spin splittings have had only one test against measurement (Sakano et al., arXiv:1205.3005)."}, "notes": ["The bands, and so the gap, were made self-consistent with spin–orbit coupling, with no atom moved.", "The remaining notes are on the crystal's structure and ground state.", "r²SCAN puts Cu's and Ag's filled d levels too high, so such a compound's gap is typically 0.8 to 1.5 eV too narrow, and can close."], "caution": "The crystal's structure or ground state is in some doubt; see the notes after the results.", "structure": {"cell": {"a": 6.898, "b": 6.221, "c": 5.585}, "sites": [["Ag", "2a", 0, 0.1926, 0], ["Ag", "4b", 0.2163, 0.3015, 0.4676], ["V", "2a", 0, 0.8007, 0.468], ["O", "2a", 0, 0.0497, 0.6025], ["O", "2a", 0, 0.8276, 0.1629], ["O", "4b", 0.2044, 0.6613, 0.56]], "relaxed_in": "r²SCAN", "starting_structure": "a calculated one from the Open Quantum Materials Database"}, "values": {"r²SCAN_gap_without_the_coupling_eV": 1.15, "r²SCAN_gap_with_the_coupling_eV": 1.12, "valence_top_at": "Γ", "conduction_bottom_at": "Γ", "valence_spin_splitting_meV": 0, "valence_spin_splitting_coefficient_α_eV_Å": "under 0.05", "conduction_spin_splitting_meV": 0, "conduction_spin_splitting_coefficient_α_eV_Å": "under 0.05"}, "ground_state": {"method": "r²SCAN", "program": "dft", "energy_above_hull_meV_per_atom": 34, "magnetic_order": "none"}, "notes_on_the_results": {"notes": ["Without the coupling, neither edge is a threefold level that lies clear of the other bands, so no split-off energy is given.", "Spins at the valence edge: the band's two branches lie within 1 meV of each other. Near Γ they have no splitting that is linear in k, or one with a coefficient under 0.05 eV Å. The fit gives about 0.037, which is too small to be resolved here.", "Spins at the conduction edge: the band's two branches lie within 1 meV of each other. Near Γ they have no splitting that is linear in k, or one with a coefficient under 0.05 eV Å. The fit gives about 0.023, which is too small to be resolved here.", "The remaining notes are on the crystal's structure and ground state.", "The crystal lies 34 meV per atom above another structure of this formula, a measured one (COD 4001677) in space group C2/c."]}, "run_times": {"this_property": ["r²SCAN+SOC single point with band energies (16 atoms, 48 k-points, with a search for the band edges over many further k-points): 76 s on 16 vCPUs (Intel Xeon)."]}}